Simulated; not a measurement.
{"fragment": "RhO(hfac)", "formula": "RhC5HO3F6", "abbreviations": {"hfac": "hexafluoroacetylacetonate, C5HO2F6"}, "face": "Rh(100)", "about": "Part of a network of reactions for the thermal atomic layer deposition of Rh on itself. The slab was cut from the crystal at rev-vdW-DF2's lattice (a = 3.811 Å), and is 7.6 Å thick, with its lowest 60% of atoms held. In rev-vdW-DF2 its surface energy is 14% above that of the lowest face that was tried, (111). In rev-vdW-DF2's tests of this slab with Cl, CO and an adatom, a finer k-mesh than the energies' moved an energy of adsorption by up to 0.01 eV (0.6%), a wider cell (where the site was the same) by 0.007 eV (0.4%), and more held layers by 0.02 eV (1.1%), where the percentages are of those energies' mean size.", "method": "Plane-wave PAW DFT. rev-vdW-DF2 made the structures and vibrations, from starts that learned potentials proposed, and r²SCAN+rVV10, optB88-vdW and RPBE are single points on those structures. optB88-vdW is close kin to rev-vdW-DF2, so their agreement shows little, and RPBE has no dispersion, so it binds large fragments too weakly. A star marks what is adsorbed. Each fragment is alone in its cell on a clean face, where a film that grows is crowded and rough. Energies are electronic, with no zero-point energy unless they say so. The slab is Rh125, with its lowest 75 atoms held, in a cell of 1.82 nm² by 25 Å, with a dipole correction. Its k-mesh is 2×2 shifted for structures and 3×3 shifted for energies, which are extrapolated from a Gaussian smearing of 0.2 eV. Each energy had a search for lower electronic states. rev-vdW-DF2's also tested for a magnet, and the other methods have spin only where it found one. Free molecules and solids were relaxed in rev-vdW-DF2 too, in cells and meshes of their own, and each method has one cutoff for them and the slab. Atoms count as bonded within 1.22 times the sum of their covalent radii plus 0.1 Å, and hollows of different stacking aren't told apart. Wavenumbers are with the slab held still, so by the reduced mass the stretch of a bond to one of its atoms is too low, by up to about half where that atom is much the lighter.", "search": "The learned potential PET-MAD relaxed 112 starts, which were made by docking it at random sites. It then tried 96 changes to the lowest. Another learned potential relaxed 144 more starts. DFT relaxed 4 of the proposed structures.", "known_errors": ["Against 9 binding energies of H, O and small molecules on Ru, Rh and Ir, derived from measurements, the mean absolute error was 0.33 eV (29% of the mean size) in rev-vdW-DF2, 0.49 (43%) in r²SCAN+rVV10, 0.33 (29%) in optB88-vdW and 0.29 (25%) in RPBE. In rev-vdW-DF2, all of them were too strong. RPBE's error is mostly that of NH₃ and two alkanes, which it binds too weakly or not at all. In rev-vdW-DF2, 7 differences between them of over 0.2 eV (0.61 on average) were 25% off, and 100% had the right sign. So rev-vdW-DF2 missed our pass mark (0.2 eV and 25%, with differences under 50% off and 85% right in sign). Trends between faces are barely tested. No measured case had a halogen, a precursor or a large ligand, or was on Mo or a compound.", "In all 26 whole reactions that were checked against tabulated enthalpies (of metal halides, carbonyls and RuO₄), all four methods put the way from the gaseous precursor to the film too far uphill, by a mean 1.6 to 1.9 eV a molecule (47% to 57% of the mean size). Their spread doesn't show this error, and how it's shared among the steps is unknown.", "A random 75 early fragments were searched again, about three times as hard and from another seed. In rev-vdW-DF2 that found a state over 0.1 eV lower (3% of a mean formation energy) in 6 of them, by at most 0.8 eV. The larger ones among them had had about 50 to 65 starts on PET-MAD, where later ones have 112."], "first_starts_that_became_something_else_on_PET-MAD": {"RhO(CF2C(O)CHC(CF3)O)* + F*": 9, "RhO(CF3C(O)CC(CF3)O)* + H*": 8, "RhO* + hfac*": 4, "RhO(CF3C(O)CHC(CF)O)* + 2 F*": 2, "others": 3}, "formation_energy_eV": {"reaction": "Rh(solid) + 3 H2O(g) + 5 CH4(g) + 6 HF(g) → RhO(hfac)* + 15.5 H2(g)", "rev-vdW-DF2": 8.83, "r²SCAN+rVV10": 8.92, "optB88-vdW": 8.42, "RPBE": 12.7, "range": "4.28 eV, 44% of their mean size (0.50 eV without RPBE)", "signs": "agree"}, "in_rev-vdW-DF2": {"bonded": "Rh to 4 Rh; O to 2 Rh; O to 1 Rh (×2); C to 1 Rh (×2); C to 2 Rh", "bonds_to_the_slab_Å": {"Rh1–Rh(s)": [2.58, 2.58, 2.67, 2.68], "O2–Rh(s)": [1.99, 1.99], "O3–Rh(s)": [2.06], "C4–Rh(s)": [2.13], "C5–Rh(s)": [2.38, 2.38], "C7–Rh(s)": [2.13], "O8–Rh(s)": [2.06]}, "own_bonds_Å": {"Rh1–O2": 1.92, "Rh1–O3": 2.27, "O3–C4": 1.36, "C4–C5": 1.46, "C5–C7": 1.46, "Rh1–O8": 2.26, "C7–O8": 1.36, "C7–C9": 1.53, "C9–F10": 1.35, "C9–F11": 1.36, "C9–F12": 1.36, "C4–C13": 1.53, "C13–F14": 1.35, "C13–F15": 1.36, "C13–F16": 1.36}, "bader_charge_e": -1.35, "bader_charges_e": {"Rh1": 0.58, "O2": -0.75, "O3": -0.99, "C4": 0.54, "C5": -0.11, "C7": 0.54, "O8": -0.99, "C9": 1.75, "F10": -0.64, "F11": -0.64, "F12": -0.61, "C13": 1.75, "F14": -0.64, "F15": -0.61, "F16": -0.64}, "work_function_eV": {"clean": 5.37, "with_it": 5.48}, "d_band_centre_of_the_bonded_atoms_when_clean_eV": -1.69, "largest_move_of_a_slab_atom_Å": 0.17, "wavenumbers_cm-1": "34 58 59 62 66 74 95 102 125 158 167 191 211 230 262 319 322 366 366 369 375 417 458 459 492 509 530 549 566 606 639 677 725 765 794 881 983 993 1058 1070 1091 1095 1161 1192 1207 1225 1377 3083", "poses_and_their_eV_above_it_on_the_structures_mesh": [["Rh to 4 Rh; O to 2 Rh; O to 1 Rh (×2); C to 1 Rh (×2); C to 2 Rh", 0.0], ["Rh to 4 Rh; O to 2 Rh (×2); C to 1 Rh (×2)", 0.14], ["Rh to 4 Rh; O to 2 Rh; O to 1 Rh; C to 1 Rh (×3)", 0.14]], "structure_Å": "Rh1 0.00 0.00 1.80; O2 -1.90 0.00 1.52; O3 1.75 -1.42 2.04; C4 3.10 -1.29 2.10; C5 3.78 0.00 2.05; H6 4.78 0.00 2.48; C7 3.10 1.29 2.09; O8 1.75 1.41 2.03; C9 3.68 2.30 3.09; F10 5.04 2.29 3.11; F11 3.28 3.57 2.82; F12 3.26 2.01 4.34; C13 3.68 -2.31 3.09; F14 5.04 -2.29 3.11; F15 3.25 -2.02 4.34; F16 3.29 -3.57 2.82; Rh(s) -1.57 1.41 0.15; Rh(s) -1.57 -1.41 0.15; Rh(s) 1.22 1.44 0.04; Rh(s) 1.22 -1.45 0.04; Rh(s) 3.89 -1.39 0.12; Rh(s) 3.89 1.38 0.12"}, "run_times": ["a search for a fragment's poses with the learned potential PET-MAD (141 atoms): 1,397 s on 16 vCPUs (AMD EPYC).", "relaxations with a learned potential, and not DFT (141 atoms): 46 s on one shared H100.", "rev-vdW-DF2 relaxation of a slab, 5 runs (125 to 141 atoms): 209 to 1,752 s each on 16 vCPUs (AMD EPYC, Intel Xeon).", "a run of the DFT code that needed more memory, 2 runs (125 to 141 atoms): 328 to 912 s each on 16 vCPUs (AMD EPYC, Intel Xeon).", "rev-vdW-DF2 single point on a slab, with a search for lower electronic states, 2 runs (125 to 141 atoms): 530 to 1,073 s each on 32 vCPUs (AMD EPYC, Intel Xeon).", "r²SCAN+rVV10 single point on a slab, with a search for lower electronic states, 2 runs (125 to 141 atoms): 561 to 715 s each on 16 vCPUs (Intel Xeon).", "optB88-vdW single point on a slab, with a search for lower electronic states, 2 runs (125 to 141 atoms): 151 to 345 s each on 16 vCPUs (AMD EPYC).", "RPBE single point on a slab, with a search for lower electronic states, 2 runs (125 to 141 atoms): 268 to 285 s each on 16 vCPUs (Intel Xeon).", "rev-vdW-DF2 single point on a slab, with a search for lower electronic states (125 atoms): 210 s on 16 vCPUs (Intel Xeon).", "rev-vdW-DF2 force constants of an adsorbate by finite differences in the DFT code, 3 runs (141 atoms): 1,767 to 2,752 s each on 16 vCPUs (Intel Xeon)."]}